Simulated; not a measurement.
{"formula": "Ce2HCl3", "space_group": "C2/m", "property": "magnetic ground state among collinear orders", "method": {"name": "r²SCAN+U (U = 1 eV on Ce)", "program": "dft", "known_error": "On oxides and halides of Ce and uranium we have tested it on only two measured magnets, which are too few to give its error."}, "notes": ["The moments are spins alone, and a site's is that within a sphere whose radius is about 0.4 of its atom's shortest bond.", "A label such as Ce1 counts that element's sites, in the structure's order.", "The electrons with a U may settle in several states, and this is the lowest that a search found in this cell. The moment on Ce is the spin alone, without the orbital moment, which opposes the spin and is usually larger.", "In our tests on UO₂, CeO₂ and CeF₃, the gap in r²SCAN+U was about 1 to 3 eV too narrow (against the measured gaps in Chen and Kaltsoyannis, J. Phys. Chem. C 126, 11426, 2022; Lukens et al., Chemical Science, 2023; and Itoh et al., Journal of Luminescence, 2009)."], "caution": "Some of these results are doubtful; see the notes after them.", "values": {"magnetic_order": "antiferromagnetic", "kind_of_order_is_decided_in_this_method": false, "net_moment_μB_per_formula_unit": 0.0, "site_moments_μB": {"Ce1": [1.12, -1.12], "Ce2": [1.17, -1.17]}, "list_of_orders": [{"order": "the ground state's order (spins opposed in none of the Ce1–Ce1 pairs at 3.76 Å, all of the Ce2–Ce2 pairs at 4.63 Å, none of the Ce1–Ce1 pairs at 4.89 Å and none of the Ce1–Ce2 pairs at 5.92 Å)", "energy_meV_per_magnetic_atom": -0.8}, {"order": "spins opposed in none of the Ce1–Ce1 pairs at 3.76 Å, all of the Ce2–Ce2 pairs at 4.63 Å, all of the Ce1–Ce1 pairs at 4.89 Å and all of the Ce1–Ce2 pairs at 5.92 Å", "energy_meV_per_magnetic_atom": 0.0}, {"order": "parallel spins", "energy_meV_per_magnetic_atom": 0}]}, "structure": {"cell": {"a": 16.087, "b": 4.133, "c": 10.536, "beta": 117.81}, "sites": [["Ce", "4i", 0.1017, 0, 0.4584], ["Ce", "4i", 0.3618, 0, 0.2055], ["H", "4i", 0.0684, 0, 0.6562], ["Cl", "4i", 0.1583, 0, 0.0009], ["Cl", "4i", 0.2639, 0, 0.3764], ["Cl", "4i", 0.4499, 0, 0.7567]], "relaxed_in": "r²SCAN+U (U = 1 eV on Ce)", "starting_structure": "a calculated one from the Alexandria database"}, "ground_state": {"method": "r²SCAN+U", "program": "dft", "energy_above_hull_meV_per_atom": 0}, "notes_on_the_results": {"notes": ["By their coarse meshes of k-points, the list's energies can be several meV off.", "The lowest calculated mixture of competing phases rests on the fitted energy of Ce, with which that metal's compounds are usually off by 0.1 eV for each of its atoms, and seldom by over 0.3. Alloys and other metal-rich compounds of Ce are left out in r²SCAN+U, and one of them might lower the mixture.", "The magnetic order is undecided, since the lowest states are too close to rank with confidence. One of them has a net moment of 3.0 μB per formula unit, and the values are for another. Spins are parallel out to 4.13 Å, and opposed in all of the Ce2–Ce2 pairs at 4.63 Å and in none of the Ce1–Ce1 pairs at 4.89 Å. The pairs that Cl bridges at over 140° are Ce–Cl–Ce at 5.92 Å (161°), all parallel.", "This is the lowest state found from 28 collinear starts. The list's distances and energies, per Ce, are from rougher runs with fewer k-points, on the structure relaxed from parallel spins. With the full k-points, and relaxed only where that promised a gain, this state lies 0.8 meV per Ce below parallel spins. Relaxing this order promised next to no gain, so its structure is the one to which the parallel start relaxed. The list leaves out further states, from +0.9 up."]}}